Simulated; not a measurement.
{"formula": "Mn3RuIr12", "space_group": "P4/mmm", "property": "Mössbauer parameters", "of": {"nucleus": "99Ru"}, "method": {"name": "r²SCAN", "program": "dft", "known_error": "In our tests its isomer shifts missed 11 measured ones by 0.06 mm/s on average, of a range of 1.9."}, "notes": ["The parameters are for atoms at rest. Velocities are for the γ ray of 89.4 keV. The coupling is eQVzz, for the excited level's tabulated quadrupole moment Q of +231 mb (Stone, IAEA, INDC(NDS)-0833, 2021).", "The hyperfine field rests on the calculated magnetic order, leaves out its orbital and dipolar parts, which can be as large, and isn't given as a value. In our tests on two oxides, with parallel spins, it was 0.9 and 2.9 times the measured one.", "The isomer shift is against Ru metal, from the density at the nucleus by a straight line that is fitted to the measured shifts of 11 sites. Four of those are complex ions, which we calculated in salts of our own choice. We haven't compared this nucleus's calculated couplings with measured ones.", "Spin–orbit coupling is left out, which can move the gradients at and beside Ir. In our tests it moved some heavy elements' by next to nothing, and Bi's in Bi₂Se₃ by over half.", "The gradients are those of the magnetic state, whose order, uneven filling of the orbitals or slight distortion can give a site a gradient or an asymmetry that the structure's symmetry forbids.", "The remaining notes are on the crystal's structure and ground state.", "r²SCAN can give a metal moments that are too large, or that the real one lacks, and can choose the wrong order."], "caution": "Some of these results are doubtful; see the notes after them.", "structure": {"cell": {"a": 3.817, "c": 15.336}, "sites": [["Mn", "1a", 0, 0, 0], ["Mn", "2g", 0, 0, 0.2487], ["Ru", "1b", 0, 0, 0.5], ["Ir", "1c", 0.5, 0.5, 0], ["Ir", "1d", 0.5, 0.5, 0.5], ["Ir", "2h", 0.5, 0.5, 0.2501], ["Ir", "4i", 0, 0.5, 0.125], ["Ir", "4i", 0, 0.5, 0.3763]], "relaxed_in": "r²SCAN", "starting_structure": "a calculated one from the Alexandria database"}, "values": {"sites": {"Ru": {"isomer_shift_mm_per_s": -0.17, "quadrupole_coupling_mm_per_s": -0.02, "contact_hyperfine_field_T": null}}}, "ground_state": {"method": "r²SCAN", "program": "dft", "energy_above_hull_meV_per_atom": 10, "magnetic_order": "antiferromagnetic"}, "notes_on_the_results": {"notes": ["At Ru, a coarser mesh of k-points changes the quadrupole coupling by 0.01 mm/s.", "So its gradient, in 10²¹ V/m², isn't given as a value: Vzz = −0.24 along c and η = 0.", "At Ru the calculation gives a contact hyperfine field of zero.", "By Löwdin's projections, Ru's d orbitals hold 7.20 electrons, and dxy + dx²−y² − (dxz + dyz)/2 − dz² is +0.02, with z along the axis of Vzz. These counts move charge from anions to cations, so they compare only between sites with like neighbours, and to about 0.03 electron. A positive imbalance makes Vzz more positive, but uneven p orbitals, which aren't counted, often outweigh it."]}, "run_times": {"this_property": ["r²SCAN single point with electric field gradients, 2 runs (32 atoms, spin-polarised): 2.9 min (128 k-points) and 3.3 min (242 k-points) on 16 vCPUs (Intel Xeon).", "r²SCAN single point (32 atoms, 484 k-points, spin-polarised): 3.4 min on 16 vCPUs (AMD EPYC).", "Together these used 2.6 vCPU-hours."]}}